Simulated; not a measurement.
{"material": "amorphous SiO₂/largely crystalline HfO₂ with an oxide layer of 50% Hg and 50% Yb", "family": "dipole layers between amorphous silica and largely crystalline hafnia", "design": {"dopant": "Yb", "codopant": "Hg", "share": 50}, "added_cations_1e14_per_cm2": {"Hg": 3.63, "Yb": 3.63}, "method": "Learned potentials made this structure. NEP89 quenched the two films, and PET-MAD relaxed them, and then, with every mass set to 25 u, melted the middle of the stack at 5000 K, held it at 3200 K for 4.5 ps, cooled it to 1400 K in 9 ps and then to 100 K, and relaxed it. r²SCAN in VASP at 420 eV (PAW, Γ point, dipole correction) then relaxed it for up to 12 steps, towards 0.12 eV/Å. Atoms tagged 0 stayed where the potentials put them, and those tagged 2 moved as one body. A threshold shift is the vacuum step of a blank, which is the same stack with a layer of HfO₂, less this stack's. The learned potential is poor for open 4f shells, so it melted Lu in place of Yb, and only the DFT relaxation tells the two apart. There Yb is trivalent, with its 4f electrons held in the core, so their levels are left out of the gap. Our DFT code has no PAW file of Eu, Gd or Yb with 4f in the core, so VASP calculated these cells. The undoped ones are our DFT code's.", "check_against_measurements": "This method missed its check: for six elements, differences between mean shifts were 0.32 V off, where 0.25 was allowed and predicting no change gives 0.44. That supports a large change's direction, and not its size. The other quantities are unchecked. No measured shift was compared for Hg. No measured shift was compared for Yb.", "limits": "There is no silicon channel, gate metal or fixed charge, and the layer was put at the interface by hand. The potentials have no explicit long-range electrostatics. PET-MAD's energies favour large dipoles more than r²SCAN's do, so it probably exaggerates differences between layers. The slab's free faces can set its gap. The melt's height is fixed by an assumed volume for each oxide, which the added thickness mostly repeats.", "note": "This is one small glass. Its step scatters from glass to glass by 0.6 to 1.2 V, depending on the layer, so only the mean of many is a prediction. A state's shares are of its weight inside VASP's PAW spheres, and another division would give other shares.", "zero_of_the_shifts": "The blank only adds HfO₂ to HfO₂, which should shift nothing, yet its vacuum step lies 0.26 ± 0.05 V from that of the stack with no layer, for an unknown cause. So the zero of these shifts is unsure by about that much, and those from the blank were mostly more negative than the measured ones.", "r2SCAN": {"vacuum_step_hafnia_less_silica_eV": -1.877, "slab_gap_eV": 2.927, "highest_filled_state_shares": {"O": 0.82, "Si": 0.0, "Hf": 0.02, "Yb": 0.04, "Hg": 0.12}, "lowest_empty_state_shares": {"O": 0.43, "Si": 0.01, "Hf": 0.03, "Yb": 0.1, "Hg": 0.42}, "threshold_shift_V": 0.587, "largest_force_left_eV_per_angstrom": 0.114, "dopants": {"Hg": {"effective_coordination_number": 2.1, "oxygen_bond_angstrom": 2.05, "share_of_its_oxygens_on_Si": 0.25, "share_of_its_oxygens_on_Hf": 0.5}, "Yb": {"effective_coordination_number": 5.25, "oxygen_bond_angstrom": 2.205, "share_of_its_oxygens_on_Si": 0.19, "share_of_its_oxygens_on_Hf": 0.76}}, "Si_O_Si_bridges": 42, "oxygens_on_one_Si": 12, "O_O_bonds": 0}, "structure_from_the_learned_potentials": {"cell_angstrom": [10.5, 10.5, 29.0], "elements": "O Si O Si O O O Si Si Si Si O O O O O O O Si O O O O O O O O Si Si O O O Si Si Si Si O O O O O Si O Si Si O O Si O O O Si Si Si O O Si O O O O O O O O O O Si Si O O Si O O O Hf Hf O O O O Hf Hf O O Hf O O O Hf Hf O Hf O O O O O O Hf Hf Hf O Hf Hf O O O O O O O O O Hf Hf Hf O O O O Hf Hf O O O Hf O O Hf O Hf Hf O Hf O O O O Hf O O O O Yb Hg Hg O O O O Yb O O Hg O O Hg O O Yb Yb", "tags": "000111001000100001110011001000101100001100001110000111111100111110111110122111221122221221111121112222111211111111122221222222111121212122122222111111111111111111", "positions_angstrom": [[5.39, 8.342, 5.734], [2.246, 3.444, 5.818], [2.34, 6.485, 7.802], [2.374, 8.571, 11.514], [9.115, 5.235, 10.612], [6.354, 8.42, 12.539], [1.194, 2.421, 5.1], [0.856, 8.887, 6.316], [7.829, 4.47, 9.961], [4.861, 2.137, 6.432], [2.404, 6.354, 6.173], [0.125, 1.775, 7.425], [9.373, 9.646, 10.568], [1.341, 10.381, 5.879], [5.27, 7.155, 8.049], [6.27, 3.005, 6.444], [5.158, 4.375, 8.293], [3.299, 3.696, 10.064], [1.355, 1.112, 11.191], [3.746, 8.409, 12.321], [3.773, 2.955, 5.525], [7.704, 4.504, 8.328], [8.096, 0.042, 12.987], [3.274, 4.431, 12.815], [3.962, 6.274, 5.804], [1.108, 8.76, 7.914], [2.474, 7.965, 10.026], [6.443, 4.4, 7.297], [5.823, 9.786, 6.348], [7.312, 9.922, 5.759], [7.269, 0.459, 10.14], [1.628, 7.661, 5.578], [3.595, 6.293, 17.479], [6.874, 1.892, 10.791], [0.986, 2.712, 8.405], [5.941, 8.342, 8.905], [6.418, 5.698, 6.305], [5.719, 9.681, 7.976], [2.031, 10.154, 11.317], [1.307, 7.714, 12.354], [4.353, 1.982, 7.983], [0.433, 1.247, 5.922], [5.031, 0.62, 5.874], [8.786, 10.09, 6.311], [9.401, 10.133, 12.132], [5.134, 8.531, 10.242], [5.053, 0.167, 11.897], [1.553, 7.498, 8.815], [9.752, 8.802, 6.048], [9.444, 0.815, 5.46], [1.853, 4.984, 5.483], [2.539, 3.82, 11.522], [0.142, 5.143, 10.093], [5.118, 9.083, 11.752], [10.467, 0.879, 12.079], [2.151, 2.282, 11.991], [0.33, 7.67, 13.638], [5.498, 2.425, 10.191], [0.121, 3.906, 9.052], [8.699, 10.322, 7.927], [7.533, 8.385, 9.231], [6.532, 5.129, 10.675], [8.953, 3.77, 15.325], [0.363, 6.595, 9.425], [1.301, 1.666, 9.656], [2.088, 3.343, 7.417], [1.225, 4.747, 11.226], [8.234, 9.859, 9.416], [4.527, 3.14, 9.144], [8.066, 2.9, 10.343], [6.729, 2.207, 12.416], [5.295, 6.881, 6.448], [0.872, 0.537, 20.297], [7.763, 0.575, 23.896], [7.435, 9.325, 22.082], [10.498, 6.067, 19.291], [5.102, 2.308, 19.772], [10.271, 6.804, 17.355], [10.204, 0.58, 23.845], [4.906, 9.332, 21.886], [3.63, 5.367, 16.161], [3.285, 3.941, 14.772], [1.073, 4.075, 22.371], [2.512, 4.074, 23.898], [4.954, 7.58, 23.844], [8.909, 5.825, 23.471], [8.885, 0.694, 20.019], [7.763, 4.075, 23.9], [2.186, 2.325, 22.083], [7.659, 0.528, 18.457], [3.145, 5.102, 19.983], [4.76, 2.717, 14.784], [5.121, 9.393, 19.758], [3.864, 7.857, 17.102], [2.513, 0.574, 23.897], [6.29, 0.478, 20.207], [6.28, 9.948, 15.135], [3.804, 10.252, 14.585], [7.435, 2.327, 22.084], [3.658, 5.825, 23.472], [3.658, 9.324, 23.471], [6.323, 4.077, 22.372], [8.947, 7.315, 19.716], [10.347, 8.79, 16.62], [10.062, 9.246, 19.796], [2.185, 9.325, 22.083], [10.491, 0.341, 15.806], [3.348, 0.308, 17.152], [10.171, 6.286, 14.011], [1.187, 4.378, 20.244], [0.889, 2.257, 18.232], [3.481, 3.294, 19.379], [7.268, 6.713, 14.269], [2.215, 5.989, 18.414], [9.937, 2.502, 19.642], [1.072, 0.575, 22.372], [8.909, 2.326, 23.473], [10.204, 4.081, 23.842], [10.158, 2.332, 21.887], [6.107, 7.711, 20.238], [7.764, 7.575, 23.897], [1.073, 7.576, 22.369], [8.908, 9.325, 23.472], [2.513, 7.574, 23.895], [10.157, 9.334, 21.886], [10.157, 5.834, 21.886], [7.582, 8.815, 14.082], [8.917, 9.526, 18.054], [5.943, 9.702, 17.96], [4.596, 9.558, 16.348], [2.185, 5.824, 22.083], [2.08, 0.66, 18.647], [6.323, 7.575, 22.371], [6.082, 1.957, 18.01], [6.322, 0.575, 22.371], [3.748, 0.458, 19.783], [7.436, 5.824, 22.085], [10.204, 7.58, 23.842], [0.917, 7.646, 20.275], [3.658, 2.324, 23.473], [4.908, 2.331, 21.889], [4.953, 4.079, 23.844], [4.954, 0.577, 23.843], [4.907, 5.834, 21.888], [8.822, 6.047, 15.676], [1.863, 0.27, 14.874], [6.832, 5.905, 12.484], [0.975, 8.349, 14.976], [1.681, 3.002, 15.304], [8.693, 8.282, 15.668], [0.998, 9.487, 18.254], [10.397, 2.402, 16.269], [9.655, 8.758, 13.066], [7.378, 5.672, 17.348], [6.735, 3.767, 17.314], [9.194, 4.417, 19.412], [4.61, 5.854, 18.706], [8.0, 3.058, 13.726], [6.192, 3.972, 20.233], [8.814, 2.078, 17.879], [7.198, 5.957, 19.487], [5.39, 0.976, 13.758]]}, "structure_after_r2SCAN": {"cell_angstrom": [10.5, 10.5, 29.0], "elements": "O Si O Si O O O Si Si Si Si O O O O O O O Si O O O O O O O O Si Si O O O Si Si Si Si O O O O O Si O Si Si O O Si O O O Si Si Si O O Si O O O O O O O O O O Si Si O O Si O O O Hf Hf O O O O Hf Hf O O Hf O O O Hf Hf O Hf O O O O O O Hf Hf Hf O Hf Hf O O O O O O O O O Hf Hf Hf O O O O Hf Hf O O O Hf O O Hf O Hf Hf O Hf O O O O Hf O O O O Yb Hg Hg O O O O Yb O O Hg O O Hg O O Yb Yb", "tags": "000111001000100001110011001000101100001100001110000111111100111110111110122111221122221221111121112222111211111111122221222222111121212122122222111111111111111111", "positions_angstrom": [[5.39, 8.342, 5.734], [2.246, 3.444, 5.818], [2.34, 6.485, 7.802], [2.471, 8.609, 11.449], [9.148, 5.205, 10.635], [6.43, 8.398, 12.58], [1.194, 2.421, 5.1], [0.856, 8.887, 6.316], [7.876, 4.441, 9.947], [4.861, 2.137, 6.432], [2.404, 6.354, 6.173], [0.125, 1.775, 7.425], [9.415, 9.62, 10.534], [1.341, 10.381, 5.879], [5.27, 7.155, 8.049], [6.27, 3.005, 6.444], [5.158, 4.375, 8.293], [3.337, 3.688, 10.064], [1.422, 1.134, 11.166], [3.807, 8.461, 12.32], [3.773, 2.955, 5.525], [7.704, 4.504, 8.328], [8.166, 0.053, 12.958], [3.4, 4.435, 12.78], [3.962, 6.274, 5.804], [1.108, 8.76, 7.914], [2.544, 8.004, 9.961], [6.443, 4.4, 7.297], [5.823, 9.786, 6.348], [7.312, 9.922, 5.759], [7.309, 0.431, 10.128], [1.628, 7.661, 5.578], [3.854, 6.36, 17.358], [6.941, 1.884, 10.736], [0.986, 2.712, 8.405], [5.941, 8.342, 8.905], [6.418, 5.698, 6.305], [5.719, 9.681, 7.976], [2.126, 10.193, 11.285], [1.382, 7.742, 12.241], [4.353, 1.982, 7.983], [0.433, 1.247, 5.922], [5.031, 0.62, 5.874], [8.786, 10.09, 6.311], [9.464, 10.144, 12.082], [5.196, 8.527, 10.274], [5.222, 0.183, 11.894], [1.553, 7.498, 8.815], [9.752, 8.802, 6.048], [9.444, 0.815, 5.46], [1.853, 4.984, 5.483], [2.6, 3.832, 11.521], [0.176, 5.132, 10.112], [5.212, 9.092, 11.781], [10.519, 0.89, 12.016], [2.193, 2.301, 11.99], [0.464, 7.703, 13.555], [5.554, 2.421, 10.167], [0.121, 3.906, 9.052], [8.699, 10.322, 7.927], [7.544, 8.365, 9.207], [6.586, 5.074, 10.7], [9.208, 3.826, 15.228], [0.391, 6.598, 9.47], [1.348, 1.681, 9.64], [2.088, 3.343, 7.417], [1.27, 4.736, 11.236], [8.258, 9.829, 9.4], [4.553, 3.13, 9.142], [8.143, 2.86, 10.245], [6.885, 2.268, 12.35], [5.295, 6.881, 6.448], [1.126, 0.692, 20.17], [8.034, 0.704, 23.753], [7.706, 9.454, 21.94], [10.751, 6.154, 19.198], [5.36, 2.414, 19.64], [10.528, 6.89, 17.267], [10.475, 0.709, 23.702], [5.177, 9.46, 21.744], [3.896, 5.391, 16.074], [3.56, 3.963, 14.716], [1.343, 4.204, 22.228], [2.783, 4.203, 23.755], [5.224, 7.709, 23.702], [9.18, 5.954, 23.328], [9.134, 0.766, 19.896], [8.034, 4.204, 23.757], [2.456, 2.454, 21.941], [7.907, 0.607, 18.342], [3.42, 5.198, 19.859], [5.067, 2.78, 14.726], [5.363, 9.528, 19.654], [4.096, 7.908, 16.932], [2.784, 0.703, 23.755], [6.55, 0.594, 20.086], [6.539, 9.968, 15.114], [4.087, 10.324, 14.519], [7.706, 2.456, 21.941], [3.928, 5.954, 23.33], [3.929, 9.453, 23.328], [6.593, 4.206, 22.23], [9.213, 7.413, 19.598], [10.584, 8.861, 16.521], [10.303, 9.328, 19.664], [2.456, 9.454, 21.94], [10.731, 0.391, 15.692], [3.576, 0.325, 17.07], [10.326, 6.312, 13.933], [1.491, 4.501, 20.133], [1.144, 2.336, 18.094], [3.767, 3.413, 19.214], [7.445, 6.718, 14.284], [2.486, 6.077, 18.306], [10.202, 2.552, 19.504], [1.342, 0.704, 22.229], [9.18, 2.455, 23.33], [10.475, 4.21, 23.699], [10.429, 2.461, 21.744], [6.371, 7.85, 20.117], [8.034, 7.704, 23.754], [1.344, 7.704, 22.227], [9.179, 9.454, 23.329], [2.784, 7.703, 23.753], [10.428, 9.463, 21.743], [10.427, 5.963, 21.743], [7.754, 8.788, 14.053], [9.154, 9.606, 17.939], [6.18, 9.792, 17.87], [4.852, 9.608, 16.264], [2.456, 5.953, 21.94], [2.332, 0.761, 18.536], [6.593, 7.704, 22.229], [6.318, 2.023, 17.89], [6.593, 0.704, 22.228], [4.013, 0.598, 19.667], [7.706, 5.953, 21.942], [10.475, 7.709, 23.699], [1.182, 7.761, 20.146], [3.929, 2.453, 23.33], [5.178, 2.46, 21.746], [5.224, 4.208, 23.701], [5.224, 0.706, 23.701], [5.177, 5.963, 21.745], [9.057, 6.095, 15.635], [2.129, 0.325, 14.768], [6.973, 5.897, 12.493], [1.153, 8.4, 14.858], [1.981, 3.007, 15.259], [8.927, 8.317, 15.602], [1.224, 9.599, 18.149], [10.644, 2.443, 16.147], [9.754, 8.782, 13.019], [7.608, 5.755, 17.26], [6.926, 3.85, 17.154], [9.505, 4.49, 19.294], [4.884, 5.972, 18.596], [8.241, 3.129, 13.607], [6.449, 4.085, 20.107], [9.063, 2.153, 17.764], [7.402, 6.069, 19.365], [5.713, 0.998, 13.725]]}, "run_times": ["melt and quench of 2 cells with the learned potential PET-MAD, 64 runs (162 atoms): 2,066 to 5,110 s each on 4 vCPUs (AMD EPYC, Intel Xeon).", "r²SCAN relaxation in VASP, 114 runs (162 atoms): 1,235 to 19,064 s each on 16 vCPUs (AMD EPYC, Intel Xeon).", "HSE06 single point in VASP, 3 runs (162 atoms): 1,603 to 1,974 s each on 16 vCPUs (AMD EPYC)."]}